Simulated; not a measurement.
{"step": "Si3H8* → SiH3SiH2SiH2* + H*", "covered_by": "CO*, 4 in the cell, or 3.6 a nm²", "face": "CoSi₂(111)", "about": "Part of a network of reactions for the thermal atomic layer deposition of CoSi2 on itself. The slab was cut from the crystal at rev-vdW-DF2's lattice (a = 5.349 Å), and is 10.7 Å thick, with its lowest 50% of atoms held and Si outermost. In rev-vdW-DF2 it had the lowest surface energy of 18 endings of 9 low-index faces that aren't polar, each in its smallest cell, at chemical potentials midway between those of the film's equilibria with its two neighbouring solids. In rev-vdW-DF2's tests of this slab with Cl, CO and an adatom, a finer k-mesh than the energies' moved an energy of adsorption by up to 0.02 eV (1.6%), a wider cell (where the site was the same) by 0.01 eV (1.2%), and more held layers by 0.09 eV (7.5%), where the percentages are of those energies' mean size.", "method": "Plane-wave PAW DFT in our DFT code. rev-vdW-DF2 made the structures and vibrations, from starts that learned potentials proposed, and r²SCAN+rVV10, optB88-vdW and RPBE are single points on those structures. optB88-vdW is close kin to rev-vdW-DF2, so their agreement shows little. RPBE has no dispersion, so it binds large fragments too weakly, to the slab and to each other. A star marks what is adsorbed. Energies are electronic, with no zero-point energy unless they say so. PET-MAD ran with D3 dispersion. The slab is Co36Si72, with its lowest 54 atoms held, in a cell of 1.12 nm² by 30 Å, with a dipole correction. Its k-mesh is 2×2 shifted for structures and 3×3 shifted for energies, which are extrapolated from a Gaussian smearing of 0.2 eV. Each energy had a search for lower electronic states. rev-vdW-DF2's also tested for a magnet, and the other methods have spin only where it found one. In a bond or a structure the slab's atoms are marked (s) and the layer's (l), and z is from the slab's highest atom under the layer alone. Atoms count as bonded within 1.22 times the sum of their covalent radii plus 0.1 Å, and hollows of different stacking aren't told apart. Wavenumbers are with the slab held still, so by the reduced mass the stretch of a bond to one of its atoms is too low, by up to about half where that atom is much the lighter. The layer is held still too, so the stretch of a heavy atom's bond to one of its light atoms can be several times too low. The layer's copies are spectators, and whatever the equation names is added to them. Every structure has that same count, which stay whole on the slab but are arranged anew, and its energy is taken against the layer alone, as its own search arranged it, which needn't be the lowest way. What is added can squeeze the spectators into the rest of a small cell, which can cost more than on a wide face at this coverage. Only a metal atom that is added, bare or in a complex, may bond to spectators, and not if one of its ligands is their like. Any other bond to one counts as another species, and so as another step. Whether such a layer would form, or last at a process's temperature, isn't tested here. Each reactant and product is at its lowest found, in a cell of its own with the whole layer. But Si3H8* was sought by landing the free molecule, so a lower form may lie behind a barrier. A path may pass through such a form, and the values still count from the given one.", "the_layer_alone_in_rev-vdW-DF2": {"copies_by_their_bonds": {"C to 1 Co": 4}}, "search": "The learned potential PET-MAD began 18 scans and 40 guesses with the bonds half made, tried tops in 160 further arrangements of the spectators, and refined the lowest. DFT tried 3 of its lowest paths, and a lower one may exist. Moves between sites, of the spectators too, are taken to be faster than the step.", "known_errors": ["Against 15 barriers of small molecules on Ru, Rh, Ir and NiAl, derived from measurements (three are those of functionals that match molecular beams, one of them RPBE), the mean absolute error was 0.41 eV (46% of the mean size) in rev-vdW-DF2, 0.50 (55%) in r²SCAN+rVV10, 0.35 (39%) in optB88-vdW and 0.16 (18%) in RPBE. On average rev-vdW-DF2 put the 7 from the gas 0.56 eV (77%) too low, the 5 splittings on the surface 0.29 eV (31%) too low and the 3 recombinations 0.28 eV (22%) too high. In rev-vdW-DF2, 29 differences between them of over 0.2 eV (0.87 on average) were 58% off, and 86% had the right sign. So rev-vdW-DF2 missed our pass mark (0.2 eV and 25%, with differences under 50% off and 85% right in sign). RPBE met it. Trends between faces are barely tested. No measured case had a halogen, a precursor or a large ligand, or was on Mo or a silicide.", "That check is of clean faces. Among spectators only two values were checked, water's binding among O on Ru and CO's barrier to burning among O on Rh (with 0.44 of a layer, against the measured 0.5), and the mean absolute error was 0.18 eV (20% of the mean size) in rev-vdW-DF2, 0.33 (37%) in r²SCAN+rVV10, 0.18 (21%) in optB88-vdW and 0.27 (30%) in RPBE. These are too few for a pass.", "A lower arrangement may exist. A fragment that is no step's reactant has seldom had such a start.", "Of 161 random states and tops on covered faces, a search twice as long from another seed found one lower by over 0.1 eV for 29 (18%), by 1.12 eV at most, and only a higher one for 25. It found one for 1 of the 2 that had none.", "In 14 random cases with no spin in the narrower cells, VASP's r²SCAN+rVV10 gave the saddles' heights over their two ends within 0.008 eV of this program's on average (1.0% of their mean size), and 0.04 eV at worst."], "outcome": "The top is a saddle that was converged on DFT's forces, with a negative curvature along its mode. DFT relaxations from its two sides gave the structures before and after it. Those could stop at 0.05 eV/Å, so either may be a shelf and no true minimum.", "top_above_the_reactants_eV": {"covered": {"rev-vdW-DF2": 0.6, "r²SCAN+rVV10": 0.5, "optB88-vdW": 0.7, "RPBE": 0.89, "range": "0.39 eV, 58% of their mean size (0.20 eV without RPBE)"}, "clean": {"rev-vdW-DF2": 0.32, "r²SCAN+rVV10": 0.22, "optB88-vdW": 0.37, "RPBE": 0.37}}, "top_above_the_free_molecule_eV": {"covered": {"rev-vdW-DF2": 0.1, "r²SCAN+rVV10": 0.03, "optB88-vdW": 0.05, "RPBE": 1.27, "range": "1.24 eV, 342% of their mean size (0.07 eV without RPBE)", "signs": "too near zero to tell"}, "clean": {"rev-vdW-DF2": -0.2, "r²SCAN+rVV10": -0.28, "optB88-vdW": -0.26, "RPBE": 0.66}}, "top_above_the_products_eV": {"covered": {"rev-vdW-DF2": 1.21, "r²SCAN+rVV10": 1.41, "optB88-vdW": 1.14, "RPBE": 1.14, "range": "0.27 eV, 22% of their mean size (0.27 eV without RPBE)"}, "clean": {"rev-vdW-DF2": 1.35, "r²SCAN+rVV10": 1.53, "optB88-vdW": 1.21, "RPBE": 1.21}}, "reaction_energy_eV": {"covered": {"rev-vdW-DF2": -0.62, "r²SCAN+rVV10": -0.9, "optB88-vdW": -0.44, "RPBE": -0.25, "range": "0.65 eV, 118% of their mean size (0.46 eV without RPBE)", "signs": "agree"}, "clean": {"rev-vdW-DF2": -1.03, "r²SCAN+rVV10": -1.3, "optB88-vdW": -0.84, "RPBE": -0.84}}, "rise_of_the_top_from_the_clean_face_eV": {"rev-vdW-DF2": 0.31, "r²SCAN+rVV10": 0.31, "optB88-vdW": 0.31, "RPBE": 0.61, "range": "0.30 eV, 78% of their mean size (0.00 eV without RPBE)", "signs": "agree"}, "rates": {"about": "By transition-state theory, at kT/h over the highest in free energy of the top and the two sides, with no tunnelling, diffusion or count of equivalent paths. Where two fragments meet, a constant is per site, and is to be multiplied by both coverages. The adsorbate's atoms vibrate harmonically on a rigid slab, with imaginary modes and those under 50 cm⁻¹ raised to that, which understates the entropy of what is loosely bound. They leave out the layer's own vibrations and the entropy of its arrangements.", "°C": [200, 300, 400], "forward": {"rev-vdW-DF2_zero_point_change_to_the_top_eV": -0.05, "rev-vdW-DF2_prefactor_over_the_top_at_300_°C_per_s": "5.8e+11", "log10_rate_constant_per_s": {"rev-vdW-DF2": [6.0, 7.0, 7.7], "r²SCAN+rVV10": [6.9, 7.8, 8.4], "optB88-vdW": [4.9, 6.1, 6.9], "RPBE": [2.9, 4.4, 5.5], "range": [4.0, 3.4, 2.9], "range_without_RPBE": [2.0, 1.7, 1.5]}}, "backward": {"rev-vdW-DF2_zero_point_change_to_the_top_eV": -0.05, "rev-vdW-DF2_prefactor_over_the_top_at_300_°C_per_s": "2.3e+13", "log10_rate_constant_per_s": {"rev-vdW-DF2": [0.9, 3.1, 4.7], "r²SCAN+rVV10": [-1.2, 1.4, 3.2], "optB88-vdW": [1.7, 3.8, 5.3], "RPBE": [1.7, 3.8, 5.3], "range": [2.9, 2.4, 2.1], "range_without_RPBE": [2.9, 2.4, 2.1]}}, "from_the_gas": {"about": "Of an ideal gas that is trapped at every collision, and then either leaves or takes this step, on 15 sites a nm². It assumes a free way to where the path begins, which may be a ready hole in the layer, so the real chance may be orders of magnitude lower.", "collisions_per_site_and_s_at_10_Pa": [8400.0, 7600.0, 7000.0], "log10_chance_per_collision_if_the_way_in_is_free": {"rev-vdW-DF2": [-6.1, -5.8, -5.5], "r²SCAN+rVV10": [-5.3, -5.1, -5.0], "optB88-vdW": [-5.5, -5.3, -5.1], "RPBE": [-18.4, -16.0, -14.2], "range": [13.1, 10.9, 9.2], "range_without_RPBE": [0.8, 0.7, 0.5]}}}, "in_rev-vdW-DF2": {"apart": {"Si3H8*": "it lies clear of the slab", "H*": "H to 1 Si", "SiH3SiH2SiH2*": "Si to 1 Co and 2 Si; H to 1 Si"}, "along_the_path": {"before": {"eV_against_the_top_on_the_structures_mesh": -0.57, "parting_Si1–H4_Å": 1.5, "bonded": "it lies clear of the slab"}, "top": {"eV_against_the_top_on_the_structures_mesh": 0.0, "parting_Si1–H4_Å": 1.73, "bonded": "Si to 1 Si; H to 1 Si"}, "after": {"eV_against_the_top_on_the_structures_mesh": -0.8, "parting_Si1–H4_Å": 2.66, "bonded": "Si to 1 Si; H to 1 Co and 1 Si"}}, "at_the_top": {"bonds_to_the_slab_Å": {"Si1–Si(s)": [2.7], "H4–Si(s)": [1.65]}, "own_bonds_Å": {"Si1–H2": 1.5, "Si1–H3": 1.49, "Si1–H4": 1.73, "Si1–Si5": 2.36, "Si5–H6": 1.49, "Si5–H7": 1.5, "Si5–Si8": 2.35, "Si8–H9": 1.49, "Si8–H10": 1.49, "Si8–H11": 1.49}, "bader_charge_e": -0.16, "bader_charges_e": {"Si1": 1.56, "Si5": 1.31, "Si8": 2.03}, "work_function_eV": {"the_layer_alone": 5.38, "with_it": 4.87}, "wavenumbers_cm-1": "460i 29 36 64 87 105 151 194 253 305 356 401 444 481 509 589 613 656 710 819 837 862 879 900 911 1482 2096 2110 2124 2148 2158 2169 2188", "to_the_nearest_spectators_Å": ["H3–O(l) 2.54", "H6–O(l) 2.68", "Si1–C(l) 3.29"], "structure_Å": "Si1 0.00 0.00 2.71; H2 -1.07 -0.67 3.51; H3 1.24 -0.82 2.76; H4 -0.52 -0.85 1.29; Si5 0.52 2.15 3.53; H6 1.68 2.61 2.72; H7 1.02 1.84 4.91; Si8 -1.12 3.83 3.77; H9 -0.40 5.11 4.03; H10 -1.97 4.00 2.56; H11 -1.98 3.49 4.94; Si(s) -0.47 0.25 0.06; O(l) 3.48 -2.02 2.61; O(l) 3.31 4.73 2.61; C(l) -2.70 1.35 1.42"}}, "notes": ["On the clean face, the saddle's mode hardly changes the reacting Si–H distance, so it's mainly another motion, such as a turn, a slide or an approach to the slab.", "The two faces' tops are bound in unlike ways, so their difference includes a change of path.", "In RPBE the reactant lies above the free molecule at this structure, so barriers and rates from that state mean little there."], "doubts": ["Some of these results are doubtful; see the notes after them."], "notes_on_the_results": {"doubts": ["SiH3SiH2SiH2* on the clean face has a pose 0.38 eV lower in rev-vdW-DF2 that counts as broken, though its Si–H distance is only 2.06 Å, so its energy depends on where a bond is taken to end.", "In rev-vdW-DF2 2 of 4 starts of SiH3SiH2SiH2* on the clean face didn't stay as they were. The lowest of those became SiH3SiHSiH2* + H*, 0.38 eV below the given state, which may be short-lived."]}, "run_times": ["a search for a fragment's layers with the learned potential PET-MAD (144 atoms): 5,457 s on 16 vCPUs (AMD EPYC).", "anneals by molecular dynamics, and relaxations with a learned potential, and not DFT (116 atoms): 148 s on one shared H100.", "relaxations with a learned potential, and not DFT (116 atoms): 1 s on one shared H100.", "rev-vdW-DF2 relaxation of a slab in our DFT code, 4 runs (116 atoms): 117 to 134 s each on 16 vCPUs (AMD EPYC, Intel Xeon).", "rev-vdW-DF2 single point on a slab in our DFT code, with a search for lower electronic states, 4 runs (116 to 127 atoms): 44 to 869 s each on 16 vCPUs (AMD EPYC, Intel Xeon).", "a search for a fragment's poses with the learned potential PET-MAD (119 atoms): 894 s on 16 vCPUs (AMD EPYC).", "a search for a step's saddles with the learned potential PET-MAD, 2 runs (119 to 127 atoms): 3,841 to 4,799 s each on 16 vCPUs (AMD EPYC).", "a search for a fragment's poses among spectators with the learned potential PET-MAD (127 atoms): 609 s on 16 vCPUs (Intel Xeon).", "rev-vdW-DF2 search for a saddle and its ends in our DFT code, with the learned potential PET-MAD choosing the steps (127 atoms): 3,994 s on 16 vCPUs (Intel Xeon).", "r²SCAN+rVV10 single point on a slab in our DFT code, with a search for lower electronic states, 2 runs (116 to 127 atoms): 262 to 807 s each on 16 vCPUs (AMD EPYC, Intel Xeon).", "optB88-vdW single point on a slab in our DFT code, with a search for lower electronic states, 2 runs (116 to 127 atoms): 155 to 160 s each on 16 vCPUs (AMD EPYC, Intel Xeon).", "RPBE single point on a slab in our DFT code, with a search for lower electronic states, 2 runs (116 to 127 atoms): 39 to 105 s each on 16 vCPUs (AMD EPYC, Intel Xeon).", "rev-vdW-DF2 force constants of an adsorbate by finite differences in our DFT code, 2 runs (127 atoms): 504 to 613 s each on 16 vCPUs (AMD EPYC, Intel Xeon)."]}